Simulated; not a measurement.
{"formula": "Tm2ZnS4", "space_group": "Pnma", "property": "relaxed structure and ground state", "method": {"name": "HSEsol", "program": "our DFT code", "in_general": "The crystal is relaxed with density functional theory in our DFT code, a plane-wave PAW code, using HSEsol, a hybrid of PBEsol with a quarter of exact exchange at short range, with spin. DFT starts from a learned potential's guess (PET-MAD or PET-OMat) where that lies near the starting structure, and from the starting structure too where the guess goes far. A few collinear magnetic orders are tried wherever a moment survives, and the relaxation keeps the starting symmetry unless such an order lowers it. All this is at 0 K, for perfectly ordered crystals, without zero-point energy, spin–orbit coupling, a Hubbard U or long-range dispersion forces. Here r²SCAN relaxes each crystal first and searches its magnetic orders. HSEsol then relaxes it again on a coarser k-mesh, and its energy is corrected to the usual mesh by the change that r²SCAN shows between the two. In HSE06, where we tested it, that leaves an error of about 2 meV per atom in an insulator, and up to 20 in a metal. Where both functionals give a crystal no moments and a gap of over 0.15 eV, and r²SCAN shows that the coarser mesh displaces its structure, that is corrected in the same way.", "caveats": ["Tm's empty 4f level may really lie below the conduction band, and narrow the gap.", "Holding 4f in the core can leave false steps in formation energy against La and Lu, which keep it in the valence. We haven't measured them in HSEsol. A frozen 4f shell overstates the lanthanides' contraction. In our r²SCAN tests against measured cells, insulators' volumes were typically 2% too large with Pr or Nd and 1 to 2% too small with Dy to Tm, against 0.5% too large with Y, La or Lu.", "HSEsol keeps HSE06's screening length, which HSE06's authors chose partly by its agreement with 13 solids' measured band gaps, and this crystal may have been among them.", "Our PAW files hold the 4f electrons of Tm in the core, as those of a trivalent ion, so its 4f moments and levels are left out unless a method treats that shell by name."]}, "notes": ["Tm is calculated as trivalent, with its 4f electrons held in the core, so their moment and levels are left out. Its PAW file is pslibrary's, regenerated by Quantum ESPRESSO 7.5's atomic code with an added f projector that was set by agreement with VASP."], "structure": {"cell": {"a": 13.195, "b": 7.69, "c": 6.215}, "sites": [["Tm", "4a", 0, 0, 0], ["Tm", "4c", 0.2343, 0.25, 0.4959], ["Zn", "4c", 0.4078, 0.25, 0.9118], ["S", "4c", 0.0707, 0.25, 0.7447], ["S", "4c", 0.4097, 0.25, 0.2768], ["S", "8d", 0.1687, 0.5118, 0.2419]], "relaxed_in": "HSEsol", "starting_structure": "a measured one from the Crystallography Open Database", "before_relaxation": {"space_group": "Pnma", "cell": {"a": 13.308, "b": 7.769, "c": 6.285}, "sites": [["Tm", "4a", 0, 0, 0], ["Tm", "4c", 0.2335, 0.25, 0.4944], ["Zn", "4c", 0.4074, 0.25, 0.9141], ["S", "4c", 0.0703, 0.25, 0.745], ["S", "4c", 0.41, 0.25, 0.279], ["S", "8d", 0.1682, 0.5129, 0.2421]]}}, "values": {"volume_Å3_per_atom": 22.52, "density_g_per_cm3": 5.6, "formation_energy_eV_per_atom": -1.937, "band_gap_eV": 3.22, "least_direct_gap_eV": 3.22, "magnetic_order_without_4f_moments": "none"}, "measured": ["Measured at an unlisted temperature: a = 13.308 Å, b = 7.769 Å and c = 6.285 Å (Lemoine et al., Acta Crystallographica C, 1990; COD 9007748). The relaxed volume is 3.0% smaller. In the measured cell, the relaxed fractional coordinates put every atom within 0.02 Å of its measured place."], "notes_on_the_results": {"notes": ["Relaxed Tm₂ZnS₄: space group Pnma, 28 atoms in the primitive cell, 22.52 Å³ per atom, 5.60 g/cm³", "Neighbours: Tm1 has 6 S (2 at 2.65, 2 at 2.66 and 2 at 2.69 Å) [TmS₆ octahedron, angles 84 to 96°]. Tm2 has 6 S at 2.66 to 2.71 Å [TmS₆ octahedron, angles 83 to 96°]. Zn has 4 S (1 at 2.27, 2 at 2.34 and 1 at 2.36 Å) [ZnS₄ tetrahedron, angles 102 to 117°]. S1 has 1 Zn at 2.36 Å and 3 Tm at 2.66 Å. S2 has 1 Zn at 2.27 Å and 3 Tm (2 at 2.65 and 1 at 2.69 Å). S3 has 1 Zn at 2.34 Å and 3 Tm (1 at 2.69, 1 at 2.70 and 1 at 2.71 Å). The shortest Tm–Zn distance is 3.42 Å and Tm–Tm 3.84 Å.", "Formation energy: −1.937 eV per atom, from hcp Tm (space group P6_3/mmc, with weak ferromagnetic 5d moments in HSEsol), hcp Zn (space group P6_3/mmc) and orthorhombic S₈ (space group Fddd).", "Holding 4f in the core can leave false steps in formation energy against La and Lu, which keep it in the valence. We haven't measured them in HSEsol. A frozen 4f shell overstates the lanthanides' contraction. In our r²SCAN tests against measured cells, insulators' volumes were typically 2% too large with Pr or Nd and 1 to 2% too small with Dy to Tm, against 0.5% too large with Y, La or Lu. Tm's empty 4f level may really lie below the conduction band, and narrow the gap.", "Magnetism: no moments. Tm's 4f moment is left out, since its 4f electrons are held in the core.", "r²SCAN had relaxed the crystal to 23.03 Å³ per atom.", "Band gap (HSEsol): 3.22 eV, direct, at Γ. On this structure r²SCAN's gap is 2.75 eV, and direct."]}, "run_times": {"this_calculation": ["The learned potential PET-OMat, first guess at the structure, which DFT may not use (28 atoms): 7 s on 4 vCPUs (Intel Xeon).", "Our DFT code, r²SCAN single point, 2 runs (28 atoms): 13 s (8 k-points) and 29 s (18 k-points, spin-polarised) on 4 vCPUs.", "Our DFT code, r²SCAN single point, 2 runs (28 atoms): 10 s (72 k-points) and 10 s (64 k-points) on 16 vCPUs (AMD EPYC).", "Our DFT code, r²SCAN relaxation (28 atoms, 18 k-points, 5 steps): 12 s on 16 vCPUs (AMD EPYC).", "Our DFT code, HSEsol relaxation (28 atoms, 8 k-points, 6 steps): 8.7 min on 16 vCPUs (Intel Xeon).", "Our DFT code, r²SCAN single point with band energies (28 atoms, 18 k-points, bands at 36 k-points): 11 s on 16 vCPUs (AMD EPYC).", "Our DFT code, r²SCAN single point with band energies (28 atoms, 18 k-points, bands at 4 k-points): 28 s on 4 vCPUs (Intel Xeon).", "Our DFT code, HSEsol single point (28 atoms, 18 k-points): 97 s on 32 vCPUs (AMD EPYC).", "Together these used 3.5 vCPU-hours."]}}